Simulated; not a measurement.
{"formula": "Mg8PdAu2", "space_group": "C2/m", "property": "Bader charges", "method": {"name": "r²SCAN, with Bader's analysis of the density", "program": "our DFT code", "known_error": "In our tests on over 100 crystals, our DFT code's and VASP's mean charges of an element differed by 0.01 e in the median, and by about 0.3 e at most, in perchlorates, where our DFT code's match a calculation with all the electrons."}, "notes": ["Sites are numbered by element in the order of the structure's list, and are given only where an element's atoms differ by 0.05 e or more.", "A Bader charge is not an oxidation state: in a salt it's usually smaller, and in an alloy it also counts how the atoms share the space.", "Our own script averages the atoms' charges, and gives any maximum of the density on a bond between two like atoms of a non-metal or metalloid to those atoms.", "Electrons between the atoms, as in an electride, count as an atom's unless the density has a maximum there.", "The values leave out spin–orbit coupling."], "structure": {"cell": {"a": 15.324, "b": 4.591, "c": 6.513, "beta": 112.14}, "sites": [["Mg", "4i", 0.1026, 0, 0.4387], ["Mg", "4i", 0.164, 0, 0.9358], ["Mg", "4i", 0.3109, 0, 0.7325], ["Mg", "4i", 0.4782, 0, 0.2205], ["Pd", "2a", 0, 0, 0], ["Au", "4i", 0.3193, 0, 0.3197]], "relaxed_in": "r²SCAN", "starting_structure": "a calculated one from the Alexandria database"}, "values": {"mean_charges_e": {"Mg": 1.45, "Pd": -4.13, "Au": -3.73}, "charges_of_unlike_sites_e": {"Mg1": 1.42, "Mg2": 1.49, "Mg3": 1.45, "Mg4": 1.44}, "mean_basin_volumes_Å3": {"Mg": 7.6, "Pd": 52.2, "Au": 49.6}}, "ground_state": {"method": "r²SCAN", "program": "our DFT code", "energy_above_hull_meV_per_atom": 32, "magnetic_order": "none"}, "run_times": {"this_property": ["Our DFT code, r²SCAN single point with Bader charges (11 atoms, 432 k-points): 17 s on 16 vCPUs (AMD EPYC)."]}}